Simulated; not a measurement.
{"formula": "InAlN2", "space_group": "Pmc2_1", "property": "point defect", "of": {"defect": "Si on Al's site"}, "method": {"name": "DD-RSH-CAM supercell at one k-point, with the atoms held where r²SCAN left them after a search in PBEsol, and corrected for its size", "program": "VASP 6.6.1, with our DFT code for the band gap and the permittivities, and pydefect 0.10.1 for the correction", "known_error": "Seventeen donors' levels were 0.19 eV from measured ones on average, but the six deeper than 0.1 eV were 0.4 off and the worst 1.7."}, "notes": ["Charges from +1 to −1 were calculated, in a supercell of 64 atoms whose images lie 10.3 Å apart. There, at one mean-value k-point, away from Γ, VASP relaxed eight defect structures with PBEsol, and then, with r²SCAN, the best at each charge that the defect held. A relaxation stops, often at its first step in the second functional, once it is predicted to gain under 4 meV more in the first or 8 meV in the second, and that gain is counted. One that runs out of steps may have up to 50 meV left. The size correction (after Kumagai and Oba) uses a static permittivity of 9.6 to 11.0 by axis.", "Only the nearest neighbours are listed, so longer bonds may be left out.", "A shallow level's depth isn't the hybrid's own, since the model takes its mass and permittivity from the study in r²SCAN.", "The remaining notes are on the crystal's structure and ground state.", "The gap in r²SCAN is typically 20 to 30% too narrow, by our tests."], "caution": "Some of these results are doubtful; see the notes after them.", "values": {"host_band_gap_eV": 2.89, "stable_charges": [1, 0], "further_charges_may_be_stable": true, "transition_levels": [{"charges": "+1/0", "above_valence_band_eV": 2.86, "below_conduction_band_eV": 0.03, "kind": "shallow donor"}]}, "structure": {"cell": {"a": 3.294, "b": 5.771, "c": 5.372}, "sites": [["In", "2a", 0, 0.176, 0], ["Al", "2b", 0.5, 0.3394, 0.4984], ["N", "2a", 0, 0.1893, 0.5937], ["N", "2b", 0.5, 0.3659, 0.1484]], "relaxed_in": "r²SCAN", "starting_structure": "an ordered model of a disordered alloy, made by putting other elements into a structure from the Materials Project or the Crystallography Open Database and relaxing it with the learned potential PET-OMat"}, "ground_state": {"method": "r²SCAN", "program": "our DFT code", "energy_above_hull_meV_per_atom": 39, "magnetic_order": "none"}, "notes_on_the_results": {"notes": ["VASP then ran DD-RSH-CAM on two of the defect's structures and on the perfect cell, with the atoms held. Those are the states that were stable in r²SCAN or might become so, and the hybrid hasn't tested any other charge. The valence-band top is the perfect cell's highest level, moved by r²SCAN's step from its k-point to the true top, and the gap of 2.9 eV is DD-RSH-CAM's by our DFT code. DD-RSH-CAM's share of exact exchange falls from 100% at short range to 18% at long range, which is the inverse of the crystal's electronic permittivity, and is half way between at 0.4 Å.", "As the Fermi level rises through the gap, the defect's charge goes from +1 to 0. (+1/0) is shallow: no deeper state of its electron was found, and a hydrogen-like model with a calculated band mass of 0.21 free-electron masses binds it by roughly 0.028 eV. No negative state was found to be stable in the gap.", "Counting from the valence-band top, the study from r²SCAN's energies, in HSE06's gap of 2.5 eV, has (+1/0) shallow, about 0.028 eV from the conduction-band bottom by a hydrogen-like model.", "At a charge of +1, it has 4 N at 1.77 to 1.81 Å, where Al had 4 N at 1.88 to 1.93 Å.", "In DD-RSH-CAM some of the charge is in a band at a charge of 0, so that state is left out.", "At a charge of −1 the extra electrons spread widely from each of the search's usual starting structures that settled in PBEsol, whose conduction band lies too low. So four distorted starting structures were relaxed again at a k-point where that band lies 0.91 eV higher. None gave a settled structure with those electrons localised in the gap. A DX centre isn't ruled out.", "These further numbers aren't settled. A state at a charge of 0 isn't counted, since some of the charge is in a band. If it is counted, then by DD-RSH-CAM's own states, at +1 and 0, (+1/0) lies 0.42 eV inside the conduction band. The energy of so spread an electron depends on the cell. At its one k-point, the perfect crystal's lowest empty level lies 1.02 eV above the conduction-band bottom, and the electron gains up to 0.35 eV by exchange with itself.", "The remaining notes are on the crystal's structure and ground state.", "Another structure of this formula, one from the Materials Project in space group Pna2_1, lies 26 meV per atom below the crystal."]}, "run_times": {"this_property": ["Our DFT code, r²SCAN DFPT permittivity and Born charges with their ground state (8 atoms, 144 k-points, further k-points of its own for the field's response): 15 s on 16 vCPUs (AMD EPYC).", "Our DFT code, RPA@r²SCAN dielectric matrix at one q-point with its ground state (8 atoms, 4 k-points, 917 empty bands, 150 eV screening cutoff): 14 s on 16 vCPUs (AMD EPYC).", "Our DFT code, DD-RSH-CAM single point (8 atoms, 108 k-points): 25 s on 16 vCPUs (AMD EPYC).", "Our DFT code, DD-RSH-CAM's screened stand-in single point with band energies (8 atoms, 108 k-points, bands at 2 k-points): 31 s on 16 vCPUs (AMD EPYC).", "Our DFT code, r²SCAN single point (8 atoms, 90 k-points): 6 s on 4 vCPUs (AMD EPYC).", "Our DFT code, HSE06 single point with band energies (8 atoms, 108 k-points, bands at 2 k-points): 31 s on 16 vCPUs (AMD EPYC).", "Our DFT code, r²SCAN single point with band energies (8 atoms, 250 k-points, bands at 4 k-points): 8 s on 4 vCPUs (AMD EPYC).", "Our DFT code, r²SCAN DFPT Γ-point phonons, permittivity and Born charges with their ground state (8 atoms, 144 k-points, further k-points of its own for the field's response): 22 s on 16 vCPUs (AMD EPYC).", "pydefect, finite-size charge corrections, 8 runs: 2 to 3 s each on 4 vCPUs (AMD EPYC), summing to 18 s.", "Its runs, timed or not, include those on the perfect crystal, and the semilocal search for the defect's structures."]}}